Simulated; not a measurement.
{"formula": "Sc5AgGa4", "space_group": "P4/mmm", "property": "orbital make-up of the electronic states", "method": {"name": "r²SCAN, with Löwdin's projections of the states", "program": "our DFT code", "known_error": "In our tests on 61 crystals, our DFT code and VASP agreed within 0.05 eV on a centre and 1 point on a share nine times in ten, but another choice of orbitals often changes a share by 10 to 60% of itself, and typically moves a centre by 0.1 eV, or by 0.3 for an early metal's d and 0.7 for a metal's p."}, "notes": ["Our DFT code projects the states on free atoms' orbitals, made orthogonal by Löwdin's method, and our own script averages over energy, so counts and shares are approximate.", "A shell's centre is the mean energy of the middle 80% of its filled states, over all its element's atoms, and its marks are the means around their 10% and 90% points. Its count includes its share of the bonds, so a formally empty shell has one too.", "Energies are from the Fermi level, and states are counted down to −12 eV, or −17 for Sc 3d, Ga 4s and Ga 4p. A shell may have gaps between its marks, so its centre is a mean and needn't be a level. Weight in a distant band can pull a mark far out, and the centre too.", "Densities of states are of both spins, and are converged to about 5%, except beside narrow peaks and in dips. Those at the Fermi level are averaged over about 0.1 eV, so beside a steep edge they take in its tail.", "The rest of the states lies in shells that aren't named, such as most elements' outer s, or in no orbital, as between the atoms. Most metals' empty p shells aren't projected on, so their neighbours' counts and shares take in part of that weight.", "The d shell of Sc is wide enough to take in part of the neighbours' states, so its weight in the filled states and at the Fermi level can be too high."], "structure": {"cell": {"a": 3.351, "c": 16.838}, "sites": [["Sc", "1a", 0, 0, 0], ["Sc", "2g", 0, 0, 0.1974], ["Sc", "2g", 0, 0, 0.3953], ["Ag", "1d", 0.5, 0.5, 0.5], ["Ga", "2h", 0.5, 0.5, 0.0986], ["Ga", "2h", 0.5, 0.5, 0.2978]], "relaxed_in": "r²SCAN", "starting_structure": "a calculated one, made by putting other elements into a structure from the Materials Project or the Crystallography Open Database and relaxing it with the learned potential PET-OMat"}, "values": {"filled_shells": {"Sc 3d": {"electrons_per_atom": 1.9, "centre_eV": -1.97, "lower_mark_eV": -5.8, "upper_mark_eV": -0.3}, "Ag 4d": {"electrons_per_atom": 9.7, "centre_eV": -5.34, "lower_mark_eV": -5.8, "upper_mark_eV": -4.7}, "Ga 4s": {"electrons_per_atom": 1.2, "centre_eV": -6.77, "lower_mark_eV": -8.5, "upper_mark_eV": -3.5}, "Ga 4p": {"electrons_per_atom": 2.4, "centre_eV": -2.7, "lower_mark_eV": -6.3, "upper_mark_eV": -0.9}}, "states_at_the_fermi_level_per_eV_per_atom": 0.61, "mean_states_per_eV_per_atom_in_ranges_from_the_fermi_level": {"−1.5 to 0 eV": 0.5, "−0.3 to 0 eV": 0.48, "0 to 0.3 eV": 0.61, "0 to 1.5 eV": 1.1}, "shares_at_the_fermi_level_percent": {"Sc 3d": 75, "Ga 4p": 13, "Ag 4d": 2, "Ga 4s": 2, "the rest": 8}, "states_at_the_fermi_level_per_eV_per_atom_of_its_element": {"Sc 3d": 0.91, "Ag 4d": 0.15, "Ga 4s": 0.029, "Ga 4p": 0.19}}, "ground_state": {"method": "r²SCAN", "program": "our DFT code", "energy_above_hull_meV_per_atom": 48, "magnetic_order": "none"}, "notes_on_the_results": {"notes": ["Within 1.5 eV of the Fermi level the density of states, per eV and atom and averaged over about 0.1 eV, is highest (1.53) at +0.95 eV. Within 1.5 eV of the Fermi level it is lowest (0.45) at −0.20 eV."]}, "run_times": {"this_property": ["Our DFT code, r²SCAN single point with density of states (10 atoms, 363 k-points, 1,600-point k-mesh for the density of states): 16 s on 16 vCPUs (AMD EPYC)."]}}